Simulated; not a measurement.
{"formula": "TmAgSe2", "space_group": "P2_12_12_1", "property": "point defect", "of": {"defect": "Fe on Tm's site"}, "method": {"name": "DD-RSH-CAM supercell at one k-point, with the atoms held where r²SCAN left them after a search in PBEsol, and corrected for its size", "program": "VASP 6.6.1, with our DFT code for the band gap and the permittivities, and pydefect 0.10.1 for the correction", "known_error": "Only four levels of V to Ni in semiconductors were checked, which were 0.5 eV from measured ones on average and up to 1.2."}, "notes": ["Charges from +3 to −3 were calculated, in a supercell of 64 atoms whose images lie 10.8 Å apart. There, at one mean-value k-point, away from Γ, VASP relaxed 38 defect structures with PBEsol, and then, with r²SCAN, the best at each charge that the defect held. A relaxation stops, often at its first step in the second functional, once it is predicted to gain under 4 meV more in the first or 8 meV in the second, and that gain is counted. One that runs out of steps may have up to 50 meV left. The size correction (after Kumagai and Oba) uses a static permittivity of 14.7 to 17.6 by axis.", "Where Fe has a partly filled d or f shell, its levels are less sure, since its structures and spins come from semilocal functionals, and a hybrid too can misplace such a shell.", "Only the nearest neighbours are listed, so longer bonds may be left out.", "The remaining notes are on the crystal's structure and ground state.", "Tm is calculated as trivalent, with its 4f electrons held in the core, so their moment and levels are left out. Its PAW file is pslibrary's, regenerated with an added f projector that was set by agreement with VASP.", "Tm's empty 4f level may really lie below the conduction band, and narrow the gap.", "r²SCAN puts Cu's and Ag's filled d levels too high, so such a compound's gap is typically 0.6 to 1.1 eV too narrow, and can close."], "structure": {"cell": {"a": 4.169, "b": 6.803, "c": 13.614}, "sites": [["Ag", "4a", 0.0122, 0.208, 0.3761], ["Tm", "4a", 0.2275, 0.7098, 0.3715], ["Se", "4a", 0.2271, 0.585, 0.7258], ["Se", "4a", 0.2324, 0.9846, 0.5276]], "relaxed_in": "r²SCAN", "starting_structure": "a calculated one from the Materials Project"}, "values": {"host_band_gap_eV": 2.29, "stable_charges": [0, -1], "transition_levels": [{"charges": "0/-1", "above_valence_band_eV": 0.23, "below_conduction_band_eV": 2.06}]}, "ground_state": {"method": "r²SCAN", "program": "our DFT code", "energy_above_hull_meV_per_atom": 5, "magnetic_order_without_4f_moments": "none"}, "notes_on_the_results": {"notes": ["VASP then ran DD-RSH-CAM on six of the defect's structures and on the perfect cell, with the atoms held. Those are the states that were stable in r²SCAN or might become so, with any other spin that lay lowest in PBEsol but that neither of the two could hold, and the hybrid hasn't tested any other charge. The valence-band top is the perfect cell's highest level, moved by r²SCAN's step from its k-point to the true top, and the gap of 2.3 eV is DD-RSH-CAM's by our DFT code. The 4f electrons of Tm are held in the core, so any band edge, level or trapping that they would bring is left out. DD-RSH-CAM's share of exact exchange falls from 100% at short range to 13% at long range, which is the inverse of the crystal's electronic permittivity, and is half way between at 0.4 Å.", "As the Fermi level rises through the gap, the defect's charge goes from 0 to −1. (0/−1) lies 0.23 eV above the valence-band top and 2.06 eV below the conduction-band bottom. No positive state was found to be stable in the gap.", "Counting from the valence-band top, the study from r²SCAN's energies, in HSE06's gap of 2.1 eV, has (0/−1) at 0.56 eV; (−1/−2) at 1.77 eV. That puts (0/−1) 1.49 eV and (−1/−2) 0.28 eV below HSE06's conduction-band bottom.", "At a charge of −1, with four unpaired electrons and 97% of the atoms' spin on one Fe, it has 6 Se at 2.62 to 2.97 Å, where Tm had 6 Se at 2.81 to 2.84 Å. At a charge of 0, with five unpaired electrons and 89% of the atoms' spin on one Fe, it has 5 Se at 2.46 to 2.70 Å, where Tm had 6 Se at 2.81 to 2.84 Å (of which 1 Se is now 3.25 Å away), and lies 0.4 Å off the site.", "In DD-RSH-CAM some of the charge is in a band at a charge of +2 and +1, so those are left out.", "The remaining notes are on the crystal's structure and ground state.", "The crystal lies 5 meV per atom above another structure of this formula, one built by analogy with a form of TmAgTe₂, in space group P-42_1m."]}, "run_times": {"this_property": ["Our DFT code, r²SCAN DFPT permittivity and Born charges with their ground state (16 atoms, 48 k-points, 960-point k-mesh for the field's response in a reduced basis): 12 min on 16 vCPUs (Intel Xeon).", "Our DFT code, RPA@r²SCAN dielectric matrix at one q-point with its ground state (16 atoms, 2 k-points, 1,611 empty bands, 150 eV screening cutoff): 63 s on 16 vCPUs (Intel Xeon).", "Our DFT code, DD-RSH-CAM single point (16 atoms, 24 k-points): 4.7 min on 16 vCPUs (Intel Xeon).", "Our DFT code, DD-RSH-CAM's screened stand-in single point with band energies (16 atoms, 24 k-points, bands at 2 k-points): 4.2 min on 16 vCPUs (Intel Xeon).", "Our DFT code, r²SCAN single point (16 atoms, 24 k-points): 23 s on 4 vCPUs (AMD EPYC).", "Our DFT code, HSE06 single point with band energies (16 atoms, 24 k-points, bands at 2 k-points): 3.6 min on 16 vCPUs (AMD EPYC).", "Our DFT code, r²SCAN single point with band energies (16 atoms, 64 k-points, bands at 4 k-points): 29 s on 4 vCPUs (AMD EPYC).", "Our DFT code, r²SCAN DFPT Γ-point phonons, permittivity and Born charges with their ground state (16 atoms, 48 k-points, 960-point k-mesh for the field's response in a reduced basis): 4.7 min on one H100 GPU.", "pydefect, finite-size charge corrections, 47 runs: 1 to 3 s each on 4 vCPUs, summing to 1.8 min.", "Its runs, timed or not, include those on the perfect crystal, and the semilocal search for the defect's structures."]}}